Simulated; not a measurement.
{"material": "amorphous SiO₂/largely crystalline HfO₂ with an oxide layer of 75% Ac and 25% Sr", "family": "dipole layers between amorphous silica and largely crystalline hafnia", "design": {"dopant": "Ac", "codopant": "Sr", "share": 25}, "added_cations_1e14_per_cm2": {"Ac": 5.44, "Sr": 1.81}, "method": "Learned potentials made this structure. NEP89 quenched the two films, and PET-MAD relaxed them, and then, with every mass set to 25 u, melted the middle of the stack at 5000 K, held it at 3200 K for 4.5 ps, cooled it to 1400 K in 9 ps and then to 100 K, and relaxed it. r²SCAN at 500 eV (PAW, Γ point, dipole correction) then relaxed it for up to 12 steps, towards 0.12 eV/Å. Atoms tagged 0 stayed where the potentials put them, and those tagged 2 moved as one body. The undoped stacks' and crystalline oxides' values were calculated beforehand in the DFT code, with the same PAW files. A threshold shift is the vacuum step of a blank, which is the same stack with a layer of HfO₂, less this stack's.", "check_against_measurements": "This method missed its check: for six elements, differences between mean shifts were 0.32 V off, where 0.25 was allowed and predicting no change gives 0.44. That supports a large change's direction, and not its size. The other quantities are unchecked. No measured shift was compared for Ac. Measured with Sr alone, in other stacks: the most negative of five caps of unknown dose (Kirsch et al., Applied Physics Letters, 2008), whose shifts were 0.25 to 0.6 V in size (Sivasubramani et al., VLSI Symposium 2007).", "limits": "There is no silicon channel, gate metal or fixed charge, and the layer was put at the interface by hand. The potentials have no explicit long-range electrostatics. PET-MAD's energies favour large dipoles more than r²SCAN's do, so it probably exaggerates differences between layers. The slab's free faces can set its gap. The melt's height is fixed by an assumed volume for each oxide, which the added thickness mostly repeats.", "note": "This is one small glass. Its step scatters from glass to glass by 0.6 to 1.2 V, depending on the layer, so only the mean of many is a prediction. A state's shares are as the DFT code divides it among the atoms, and another division would give other shares.", "zero_of_the_shifts": "The blank only adds HfO₂ to HfO₂, which should shift nothing, yet its vacuum step lies 0.26 ± 0.05 V from that of the stack with no layer, for an unknown cause. So the zero of these shifts is unsure by about that much, and those from the blank were mostly more negative than the measured ones.", "threshold_shift_of_all_cells_V": {"mean": -0.721, "standard_error": 0.079, "cells": 128, "mean_from_the_stack_with_no_layer": -0.456}, "r2SCAN": {"vacuum_step_hafnia_less_silica_eV": -0.037, "slab_gap_eV": 3.684, "highest_filled_state_shares": {"O": 0.94, "Si": 0.0, "Hf": 0.04, "Sr": 0.0, "Ac": 0.02}, "lowest_empty_state_shares": {"O": 0.61, "Si": 0.38, "Hf": 0.0, "Sr": 0.01, "Ac": 0.0}, "threshold_shift_V": -0.928, "largest_force_left_eV_per_angstrom": 0.101, "dopants": {"Ac": {"effective_coordination_number": 6.58, "oxygen_bond_angstrom": 2.6, "share_of_its_oxygens_on_Si": 0.4, "share_of_its_oxygens_on_Hf": 0.64}, "Sr": {"effective_coordination_number": 4.84, "oxygen_bond_angstrom": 2.466, "share_of_its_oxygens_on_Si": 1.0, "share_of_its_oxygens_on_Hf": 0.11}}, "Si_O_Si_bridges": 42, "oxygens_on_one_Si": 12, "O_O_bonds": 0}, "HSE06_on_that_structure": {"vacuum_step_hafnia_less_silica_eV": -0.136, "slab_gap_eV": 4.609}, "structure_from_the_learned_potentials": {"cell_angstrom": [10.5, 10.5, 30.0], "elements": "O Si Si Si O O O Si O O O O O O O Si O O Si Si O O Si O O Si O O Si O Si O Si O Si O O O Si O O O O O Si Si O O O Si O O O O Si O O Si O O O O O Si O Si O Si Si Si O O O O Hf O O O Hf Hf O Hf O Hf Hf O O Hf O O O O Hf O O O O Hf Hf O O O Hf O O Hf O O O O Hf O Hf Hf O O Hf Hf Hf O O O O O O O O O Hf O O Hf Hf Hf Hf O O O O Hf O O O O Sr Ac O Ac Ac Sr O O O O O Ac Ac Ac O O O O O", "tags": "0001010110010101001110110111000101111000000100001001010101111010110001011212121111122222121211121222222211212221121212112122121111212212112221111111111111111111111", "positions_angstrom": [[7.743, 0.365, 5.727], [9.655, 6.299, 8.346], [7.18, 1.645, 6.602], [10.062, 7.781, 10.979], [1.966, 5.513, 5.929], [4.543, 6.464, 12.669], [10.245, 7.582, 7.561], [2.06, 9.558, 10.474], [9.406, 4.974, 13.514], [6.762, 8.245, 5.532], [7.498, 1.3, 8.18], [0.574, 8.914, 10.496], [8.402, 5.485, 7.695], [6.296, 1.536, 12.058], [0.429, 5.288, 8.267], [10.322, 1.166, 12.563], [3.124, 0.401, 6.953], [3.268, 7.054, 7.691], [2.335, 9.939, 13.184], [4.422, 5.35, 13.868], [8.777, 8.584, 11.464], [9.973, 4.476, 5.975], [5.381, 6.063, 11.309], [6.714, 7.009, 11.5], [5.882, 6.712, 7.52], [9.761, 6.527, 13.57], [6.841, 9.479, 12.751], [7.205, 10.251, 10.292], [1.796, 0.036, 7.823], [5.55, 1.588, 6.402], [4.544, 6.226, 8.278], [2.772, 9.039, 11.857], [3.195, 3.532, 8.37], [9.513, 6.709, 9.894], [9.354, 2.213, 15.303], [0.381, 2.078, 11.283], [9.224, 0.807, 16.124], [1.057, 1.199, 8.718], [6.973, 10.341, 8.729], [4.412, 6.795, 5.393], [4.245, 4.676, 7.895], [9.366, 8.758, 5.541], [4.045, 2.17, 8.478], [8.293, 7.346, 13.65], [7.913, 9.271, 6.121], [8.308, 4.665, 6.298], [7.144, 5.593, 5.494], [2.264, 9.379, 8.869], [3.326, 4.249, 13.392], [2.872, 6.86, 6.113], [5.365, 10.351, 8.371], [4.659, 6.465, 9.88], [7.734, 9.245, 7.77], [2.425, 0.685, 10.721], [6.051, 6.814, 5.908], [2.396, 3.282, 9.882], [7.751, 3.126, 6.272], [7.249, 0.3, 11.836], [10.369, 2.031, 13.938], [3.211, 0.787, 13.451], [0.145, 7.011, 12.291], [1.903, 3.441, 7.358], [10.106, 3.442, 16.067], [0.908, 4.65, 6.835], [0.746, 10.357, 12.872], [7.55, 8.07, 12.369], [0.64, 10.018, 6.852], [0.274, 8.526, 6.361], [4.538, 0.976, 7.52], [1.5, 1.897, 10.107], [1.712, 7.989, 5.723], [8.786, 0.825, 12.198], [5.919, 2.438, 18.933], [2.082, 5.789, 22.786], [9.896, 2.18, 20.528], [10.055, 2.294, 22.579], [0.937, 5.795, 19.109], [2.083, 9.29, 22.789], [4.719, 2.403, 20.496], [4.616, 5.968, 20.462], [5.049, 10.459, 16.272], [1.866, 3.877, 19.173], [3.744, 5.98, 15.247], [3.549, 9.288, 24.186], [6.213, 0.545, 23.084], [7.328, 2.296, 22.787], [4.8, 5.794, 22.602], [6.213, 7.543, 23.085], [0.528, 2.273, 18.872], [4.844, 0.542, 24.559], [8.77, 3.867, 20.466], [7.659, 4.045, 24.603], [9.874, 5.845, 20.366], [5.974, 4.033, 20.989], [0.708, 3.983, 20.941], [7.326, 9.295, 22.789], [3.152, 9.563, 19.283], [3.548, 2.288, 24.186], [8.805, 2.293, 24.167], [10.098, 7.544, 24.534], [7.657, 0.546, 24.602], [10.054, 5.792, 22.579], [3.548, 5.788, 24.184], [4.8, 9.294, 22.603], [5.905, 9.002, 18.728], [1.776, 0.52, 18.907], [2.4, 7.538, 24.602], [5.506, 0.524, 20.906], [2.401, 4.038, 24.602], [4.844, 7.54, 24.559], [0.969, 0.538, 23.067], [0.64, 7.594, 20.907], [2.036, 7.612, 19.242], [0.969, 4.038, 23.064], [0.489, 9.329, 18.871], [2.4, 0.538, 24.607], [7.22, 4.117, 19.242], [8.805, 5.792, 24.167], [3.411, 0.72, 15.537], [8.746, 0.571, 19.975], [10.099, 4.04, 24.535], [7.244, 3.656, 17.305], [10.096, 0.543, 24.535], [4.844, 4.042, 24.56], [8.684, 7.665, 20.265], [4.801, 2.295, 22.603], [3.529, 4.243, 20.249], [3.083, 1.969, 19.372], [4.782, 9.146, 20.469], [3.605, 2.617, 15.628], [2.083, 2.287, 22.788], [7.294, 7.455, 18.594], [0.968, 7.539, 23.064], [8.804, 9.293, 24.167], [9.776, 9.322, 20.474], [7.328, 5.794, 22.787], [3.726, 6.601, 18.621], [8.6, 5.703, 18.668], [7.659, 7.543, 24.601], [6.213, 4.044, 23.085], [10.054, 9.293, 22.579], [6.02, 5.669, 19.009], [0.76, 0.527, 20.91], [8.432, 8.81, 17.616], [7.554, 3.581, 12.588], [0.161, 9.049, 16.265], [10.474, 6.772, 15.005], [1.558, 4.456, 15.135], [8.139, 5.2, 15.825], [4.158, 2.538, 11.877], [1.921, 7.873, 17.225], [1.938, 0.411, 16.907], [2.434, 9.277, 14.663], [6.008, 7.533, 20.917], [6.513, 6.854, 16.787], [7.192, 0.439, 17.617], [4.821, 4.174, 16.868], [4.26, 7.992, 16.614], [5.859, 4.772, 14.425], [2.427, 4.264, 17.345], [5.688, 4.499, 11.335], [7.934, 2.764, 14.807], [3.4, 7.573, 20.866]]}, "structure_after_r2SCAN": {"cell_angstrom": [10.5, 10.5, 30.0], "elements": "O Si Si Si O O O Si O O O O O O O Si O O Si Si O O Si O O Si O O Si O Si O Si O Si O O O Si O O O O O Si Si O O O Si O O O O Si O O Si O O O O O Si O Si O Si Si Si O O O O Hf O O O Hf Hf O Hf O Hf Hf O O Hf O O O O Hf O O O O Hf Hf O O O Hf O O Hf O O O O Hf O Hf Hf O O Hf Hf Hf O O O O O O O O O Hf O O Hf Hf Hf Hf O O O O Hf O O O O Sr Ac O Ac Ac Sr O O O O O Ac Ac Ac O O O O O", "tags": "0001010110010101001110110111000101111000000100001001010101111010110001011212121111122222121211121222222211212221121212112122121111212212112221111111111111111111111", "positions_angstrom": [[7.743, 0.365, 5.727], [9.655, 6.299, 8.346], [7.18, 1.645, 6.602], [10.006, 7.769, 10.985], [1.966, 5.513, 5.929], [4.397, 6.415, 12.59], [10.245, 7.582, 7.561], [1.999, 9.54, 10.468], [9.292, 4.903, 13.361], [6.762, 8.245, 5.532], [7.498, 1.3, 8.18], [0.515, 8.881, 10.434], [8.402, 5.485, 7.695], [6.229, 1.493, 11.97], [0.429, 5.288, 8.267], [10.257, 1.131, 12.527], [3.124, 0.401, 6.953], [3.268, 7.054, 7.691], [2.217, 9.862, 13.156], [4.216, 5.271, 13.767], [8.7, 8.548, 11.434], [9.973, 4.476, 5.975], [5.289, 6.029, 11.279], [6.63, 6.965, 11.482], [5.882, 6.712, 7.52], [9.635, 6.446, 13.527], [6.771, 9.449, 12.721], [7.195, 10.208, 10.273], [1.796, 0.036, 7.823], [5.55, 1.588, 6.402], [4.544, 6.226, 8.278], [2.7, 8.985, 11.828], [3.195, 3.532, 8.37], [9.48, 6.694, 9.88], [9.166, 2.099, 15.215], [0.348, 2.063, 11.267], [8.984, 0.68, 15.982], [1.057, 1.199, 8.718], [6.973, 10.341, 8.729], [4.412, 6.795, 5.393], [4.245, 4.676, 7.895], [9.366, 8.758, 5.541], [4.045, 2.17, 8.478], [8.193, 7.307, 13.615], [7.913, 9.271, 6.121], [8.308, 4.665, 6.298], [7.144, 5.593, 5.494], [2.264, 9.379, 8.869], [3.122, 4.21, 13.218], [2.872, 6.86, 6.113], [5.365, 10.351, 8.371], [4.611, 6.51, 9.854], [7.734, 9.245, 7.77], [2.392, 0.665, 10.71], [6.051, 6.814, 5.908], [2.382, 3.271, 9.865], [7.751, 3.126, 6.272], [7.196, 0.266, 11.817], [10.307, 1.96, 13.917], [3.073, 0.718, 13.416], [0.066, 6.999, 12.295], [1.903, 3.441, 7.358], [9.849, 3.32, 16.038], [0.908, 4.65, 6.835], [0.649, 10.294, 12.772], [7.468, 8.032, 12.338], [0.64, 10.018, 6.852], [0.274, 8.526, 6.361], [4.538, 0.976, 7.52], [1.484, 1.894, 10.113], [1.712, 7.989, 5.723], [8.728, 0.798, 12.144], [5.585, 2.283, 18.854], [1.683, 5.625, 22.693], [9.559, 2.013, 20.426], [9.656, 2.13, 22.487], [0.613, 5.638, 19.042], [1.684, 9.126, 22.696], [4.381, 2.248, 20.4], [4.288, 5.815, 20.363], [4.758, 10.411, 16.21], [1.53, 3.707, 19.075], [3.507, 5.892, 15.125], [3.149, 9.124, 24.094], [5.814, 0.381, 22.992], [6.929, 2.133, 22.694], [4.401, 5.631, 22.51], [5.814, 7.379, 22.992], [0.193, 2.107, 18.783], [4.444, 0.378, 24.466], [8.44, 3.7, 20.375], [7.26, 3.881, 24.51], [9.533, 5.692, 20.259], [5.635, 3.868, 20.908], [0.372, 3.817, 20.856], [6.926, 9.131, 22.697], [2.828, 9.416, 19.199], [3.149, 2.124, 24.094], [8.406, 2.13, 24.074], [9.698, 7.38, 24.441], [7.258, 0.382, 24.509], [9.654, 5.629, 22.487], [3.148, 5.625, 24.092], [4.401, 9.13, 22.51], [5.576, 8.838, 18.623], [1.444, 0.36, 18.829], [2.001, 7.374, 24.51], [5.166, 0.362, 20.826], [2.001, 3.875, 24.51], [4.444, 7.376, 24.467], [0.569, 0.375, 22.975], [0.282, 7.45, 20.816], [1.718, 7.445, 19.139], [0.569, 3.874, 22.972], [0.17, 9.172, 18.781], [2.001, 0.374, 24.515], [6.903, 3.951, 19.15], [8.406, 5.628, 24.074], [3.138, 0.709, 15.51], [8.405, 0.42, 19.868], [9.7, 3.876, 24.442], [6.967, 3.445, 17.225], [9.697, 0.379, 24.442], [4.444, 3.878, 24.468], [8.332, 7.502, 20.171], [4.402, 2.131, 22.511], [3.214, 4.091, 20.115], [2.726, 1.799, 19.347], [4.452, 8.996, 20.36], [3.336, 2.594, 15.556], [1.684, 2.123, 22.696], [6.988, 7.322, 18.459], [0.568, 7.376, 22.972], [8.405, 9.129, 24.074], [9.428, 9.156, 20.357], [6.928, 5.63, 22.695], [3.432, 6.428, 18.516], [8.289, 5.543, 18.566], [7.259, 7.379, 24.509], [5.814, 3.88, 22.993], [9.654, 9.129, 22.487], [5.732, 5.517, 18.959], [0.395, 0.36, 20.83], [8.139, 8.68, 17.547], [7.443, 3.562, 12.456], [-0.15, 8.938, 16.195], [10.303, 6.635, 14.978], [1.322, 4.293, 14.989], [7.909, 5.006, 15.751], [4.091, 2.472, 11.952], [1.649, 7.765, 17.156], [1.654, 0.317, 16.842], [2.258, 9.194, 14.618], [5.646, 7.384, 20.855], [6.198, 6.666, 16.697], [6.874, 0.401, 17.527], [4.494, 4.282, 16.872], [3.963, 7.955, 16.518], [5.65, 4.662, 14.271], [2.091, 4.135, 17.277], [5.573, 4.465, 11.204], [7.797, 2.657, 14.607], [3.055, 7.406, 20.76]]}, "run_times": ["melt and quench of 2 cells with the learned potential PET-MAD, 64 runs (163 atoms): 2,123 to 6,211 s each on 4 vCPUs (AMD EPYC, Intel Xeon).", "r²SCAN relaxation, 128 runs (163 atoms): 343 to 2,501 s each on 16 vCPUs (AMD EPYC, Intel Xeon).", "HSE06 single point, 4 runs (163 atoms): 776 to 2,224 s each on 16 vCPUs (AMD EPYC, Intel Xeon)."]}